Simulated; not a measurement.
{"formula": "Ca2NiGa7", "space_group": "P-4m2", "property": "plasma frequency and Fermi velocity", "method": {"name": "r²SCAN", "program": "The DFT code and BoltzTraP2 26.3.1", "known_error": "In our tests on 28 metals, its plasma frequencies missed the measured ones by 13% in the median and were mostly too high, most of all in the magnets Fe and FeSn, at 1.7 and 2.6 times the measured."}, "notes": ["BoltzTraP2 interpolated the bands from 1768 irreducible k-points. The sums over the Fermi surface are at 300 K, without spin–orbit coupling. The plasma frequency is Drude's, unscreened. All electrons are taken to have one mean free path λ, which isn't calculated. Correlations that make electrons heavier are left out."], "structure": {"cell": {"a": 4.16, "c": 10.779}, "sites": [["Ca", "2g", 0, 0.5, 0.2393], ["Ni", "1a", 0, 0, 0], ["Ga", "1b", 0.5, 0.5, 0], ["Ga", "1c", 0.5, 0.5, 0.5], ["Ga", "1d", 0, 0, 0.5], ["Ga", "2g", 0, 0.5, 0.6429], ["Ga", "2g", 0, 0.5, 0.874]], "relaxed_in": "r²SCAN", "starting_structure": "a calculated one from the Alexandria database"}, "values": {"plasma_frequency_eV": 4.83, "rms_fermi_velocity_1e5_m_per_s": 7.23, "resistivity_times_mean_free_path_1e-16_ohm_m2": 16.1, "lowest_plasma_frequency_eV": 3.25, "highest_plasma_frequency_eV": 5.46, "resistivity_times_mean_free_path_along_best_axis_1e-16_ohm_m2": 13.0, "resistivity_times_mean_free_path_along_worst_axis_1e-16_ohm_m2": 30.2}, "ground_state": {"method": "r²SCAN", "program": "dft", "energy_above_hull_meV_per_atom": 59, "magnetic_order": "none"}, "notes_on_the_results": {"notes": ["The plasma frequency is 5.46 eV in the ab plane and 3.25 along c, with a root mean square of 4.83. On their own k-mesh, these sums have 0.32 states per eV and atom at the Fermi level.", "The resistivity times λ is 13.0 × 10⁻¹⁶ Ω m² in the ab plane and 30.2 along c, with a harmonic mean of 16.1."]}, "run_times": {"this_property": ["r²SCAN single point with band energies (10 atoms, 256 k-points, bands at 50 k-points): 24 s on 4 vCPUs (AMD EPYC).", "r²SCAN single point with band energies, 8 runs (10 atoms, 256 k-points): from 12 s (bands at 126 k-points) to 60 s (bands at 1,768 k-points) on 16 vCPUs (AMD EPYC), summing to 3.6 min.", "BoltzTraP2, band interpolation and Boltzmann transport, 5 runs (10 atoms, 5 bands): from 5 s (50 irreducible k-points) to 23 s (1,768 irreducible k-points) on 4 vCPUs (AMD EPYC), summing to 50 s.", "Together these used 62 vCPU-minutes."]}}